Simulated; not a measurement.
{"formula": "YRh2IrC", "space_group": "P4/mmm", "property": "Mössbauer parameters", "of": {"nucleus": "193Ir"}, "method": {"name": "r²SCAN", "program": "dft", "known_error": "These runs use's own PAW data, which differ from the ground state's."}, "notes": ["Spin–orbit coupling is left out, which can move the gradients at and beside Ir. In our tests it moved some heavy elements' by next to nothing, and Bi's in Bi₂Se₃ by over half."], "values": {"sites": {"Ir": {"isomer_shift_mm_per_s": -0.23, "quadrupole_splitting_mm_per_s": -1.87, "Vzz_1e21_V_per_m2": -12.2, "asymmetry": 0, "Vzz_axis": "along c (towards a neighbouring C)"}}}, "structure": {"cell": {"a": 4.219, "c": 4.062}, "sites": [["Y", "1a", 0, 0, 0], ["Rh", "2e", 0, 0.5, 0.5], ["Ir", "1c", 0.5, 0.5, 0], ["C", "1d", 0.5, 0.5, 0.5]], "relaxed_in": "r²SCAN", "starting_structure": "a calculated one from the Alexandria database"}, "ground_state": {"method": "r²SCAN", "program": "dft", "energy_above_hull_meV_per_atom": 68, "magnetic_order": "none"}, "notes_on_the_results": {"notes": ["The parameters are for atoms at rest. Velocities are for the γ ray of 73 keV. The splitting has the sign of eQVzz, for the ground level's tabulated quadrupole moment Q of +751 mb (Stone, IAEA, INDC(NDS)-0833, 2021).", "By Löwdin's projections in the DFT code, Ir's d orbitals hold 7.93 electrons, and dxy + dx²−y² − (dxz + dyz)/2 − dz² is +0.64, with z along the axis of Vzz. These counts move charge from anions to cations, so they compare only between sites with like neighbours, and to about 0.03 electron. A positive imbalance makes Vzz more positive, but uneven p orbitals, which aren't counted, often outweigh it.", "The isomer shift is against Ir metal, from the density at the nucleus by a straight line that is fitted to the measured shifts of 7 sites. So few sites make the known error itself unsure, and five of them are complex ions, which we calculated in salts of our own choice."]}, "run_times": {"this_property": ["r²SCAN single point with electric field gradients (5 atoms, 5,488 k-points): 66 s on 4 vCPUs (Intel Xeon).", "r²SCAN single point with electric field gradients on a coarser k-mesh as a check (5 atoms, 2,592 k-points): 14 s on 4 vCPUs (Intel Xeon).", "r²SCAN single point (5 atoms, 1,152 k-points): 27 s on 4 vCPUs (Intel Xeon).", "Together these used 7.1 vCPU-minutes."]}}